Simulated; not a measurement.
{"property": "hyperfine couplings of a paramagnetic defect, as ESR and ENDOR would see them", "host": "polar orthorhombic HfO₂", "formula": "HfO2", "defect": "N on a site of O next to Zr on a site of Hf", "symbol": "N_O–Zr_Hf", "charge": 0, "spin_S": "1/2", "lies_on": "site 1 of O's 2 kinds (3 Hf at a mean 2.10 Å in the crystal)", "method": "Every coupling is calculated by DFT, and not measured, in the plane-wave PAW program VASP 6.6.1 (a patched build), with the tensors as in Szász, Hornos, Marsman and Gali (Phys. Rev. B 88, 075202). Each is under its method's name: the screened hybrid HSE06; DD-PBE0, an unscreened hybrid with a share of 1/ε∞ = 0.212 of exact exchange (with ε∞ from r²SCAN in our DFT code); the meta-GGA r²SCAN; or the GGA PBEsol. With less exact exchange a trapped carrier tends to spread further. The cell has 144 sites, on r²SCAN's lattice from our DFT code, with the Γ point alone, a cutoff of 400 eV and the PAW files Hf_sv, N, O and Zr_sv_GW. The starting structure and the spin came from an earlier search over sites, shapes and spins, in r²SCAN and HSE06 in our DFT code. HSE06 relaxed it at that spin, aiming at forces under 0.05 eV/Å. Each method was then made self-consistent at that one structure and spin, from HSE06's orbitals. The contact term includes VASP's perturbative term for the core's polarisation at N and O, which VASP finds with a GGA's potential in every method. It leaves out the frozen core's polarisation at Hf and Zr. No quadrupole coupling is given for Hf, as the field gradient there depends too much on the PAW file or on spin–orbit coupling. The calculation is scalar-relativistic, with no spin–orbit coupling, and so has no g shift and no orbital term. It has no vibrations either. Nuclear spins, moments and abundances are from EasySpin's table, after Stone (IAEA INDC(NDS)-0658 and 0650).", "lab_check": "For nuclei other than transition-metal guests' own, the method passed its check against 73 measured couplings of 45 centres: HSE06's median error in a coupling's size was 7%, with 65 within 30%. DD-PBE0's was 7%, r²SCAN's 10% and PBEsol's 19%. HSE06's median error in 16 measured quadrupole couplings' sizes was 8%, and 58 of 71 centres had the point group of their source's model. Signs weren't checked, and many of the measured values were read from abstracts or from others' tables. Another 8 measured centres have no finished calculation.", "known_error": "In tests in HSE06 on a few centres, the largest coupling of the atom with the most spin changed by up to 7% in a cell twice as large (5 centres, in SiC, AlN, Si₃N₄ and HfO₂), by up to 3% with a higher cutoff and finer grids (9 centres), and by under 1% when relaxed further (10). In the first two of those tests, weaker couplings changed by up to 11% and 6%. All of those were at the Γ point. For five more centres in smaller cells of InGaZnO₄, In₂O₃ and ZnO, three of them at a mean-value point, the higher cutoff and finer grids changed none by over 4%. In narrower gaps the spin reaches further, and the errors are larger: for Se⁺ in Si, in PBEsol, 512 sites on a mesh changed the nearest Si's coupling by about 20%, and a weaker one by over a factor of two. Each PAW file was tested on a few small radicals or free ions, against all-electron X2C in PySCF in the same functional, with the coupling's operator by our own code. Each isotope below has VASP's error in a for the worst test with s-like spin, and for the worst with pure p or d spin, whose a comes from polarisation alone, where there was such a test. Those errors are percentages of the all-electron HSE06 value, and a positive one lies on the side away from zero. With p or d spin, much of r²SCAN's and PBEsol's difference from HSE06 in a is this error in the core's treatment, so b and the atoms' spins compare the functionals more fairly. The field gradients weren't tested in that way. Quadrupole couplings of B, Zn, Ga, Ge and In may be somewhat off. Searching 61 defects again, with three times the random moves, found a lower state at 7 of their 183 stable charges (4%).", "definitions": "Couplings are for H = S·A·I, with the state's whole spin S, and include the sign of the isotope's magnetic moment. The isotropic part a is the contact term. The axial part b is half of the dipolar principal value of largest size, so an axial tensor has a + 2b along its axis and a − b across it. At g = 2, 28.0 MHz splits a line by 1 mT. Vzz is the electric field gradient's principal value of largest size, and η is |Vxx − Vyy|/|Vzz|. In the methods other than HSE06, b and Vzz are from the principal values whose axes lie nearest to HSE06's. An atom's spin is the net spin, in electrons, of all the space that is nearer to it than to any other atom, so a vacancy's is shared among its neighbours. The parts by angular momentum are those within its PAW sphere, which misses much of a diffuse orbital and can take in some of a neighbour's. Places are in Å from the defect's middle. They and the axes are in the Cartesian frame of the primitive cell below. A small v is a vacancy.", "notes": ["A small a of Zr is rough, and wasn't used in finding the point group. The couplings were calculated with VASP's fine grid doubled. ", "In the search for starts this host's cell held electrons even around isovalent Zr, so a weakly held electron may be partly the host's own."], "structure_in_HSE06": {"in_words": "One N lies on a 3-fold site of O, with 2 Hf at 2.10 to 2.18 Å, 1 Zr at 2.19 Å and 2 O at 2.58 to 2.68 Å. One Zr lies on a 7-fold site of Hf, with 6 O at 2.04 to 2.24 Å and 1 N at 2.19 Å. Those two atoms are 2.19 Å apart.", "atoms_as_element_x_y_z_spin": ["N 0.89 -0.52 -0.36 0.84", "Zr -0.89 0.52 0.36 -0.01", "O -1.71 -1.20 -0.37 0.04", "Hf 1.80 -2.26 0.38 0.00", "O -2.27 1.50 1.64 0.00", "O 0.19 1.90 -0.92 0.01", "Hf 1.41 0.50 -2.21 -0.01", "O -0.35 -0.48 2.24 0.00", "O 0.38 1.86 1.62 0.01", "O -2.45 1.50 -0.91 0.00", "O 3.52 -1.22 -0.34 0.02", "O 0.20 -3.16 -0.90 0.02", "O 2.79 1.45 -0.91 0.02", "O -0.32 -0.50 -2.89 0.02"]}, "spin_on_all_atoms_by_element": {"HSE06": {"Hf": -0.01, "N": 0.84, "O": 0.17, "Zr": -0.01}, "DD-PBE0": {"Hf": -0.01, "N": 0.83, "O": 0.18, "Zr": -0.01}, "r²SCAN": {"Hf": -0.01, "N": 0.82, "O": 0.2, "Zr": -0.01}, "PBEsol": {"Hf": 0.0, "N": 0.76, "O": 0.25, "Zr": -0.01}}, "isotopes": {"¹⁴N": {"I": "1", "γ/2π_MHz/T": 3.078, "Q_barn": 0.02044, "natural_abundance_percent": 99.632, "tests_on_radicals": {"with s-like spin": {"all_electron_a_in_HSE06_MHz": 127, "VASP's_error_percent": {"HSE06": 2, "r²SCAN": 13, "PBEsol": 5}}, "with pure p spin": {"all_electron_a_in_HSE06_MHz": 26.2, "VASP's_error_percent": {"HSE06": 6, "r²SCAN": 67, "PBEsol": 22}}, "VASP's_error_in_b_in_HSE06_percent": 3}}, "⁹¹Zr": {"I": "5/2", "γ/2π_MHz/T": -3.975, "Q_barn": -0.176, "natural_abundance_percent": 11.22, "tests_on_radicals": {"with pure d spin": {"all_electron_a_in_HSE06_MHz": 241, "VASP's_error_percent": {"HSE06": 16, "r²SCAN": 58}}, "with s-like spin": {"all_electron_a_in_HSE06_MHz": -255, "VASP's_error_percent": {"HSE06": -12, "r²SCAN": -9, "PBEsol": -10}}, "VASP's_error_in_b_in_HSE06_percent": 0}}, "¹⁷O": {"I": "5/2", "γ/2π_MHz/T": -5.774, "Q_barn": -0.0256, "natural_abundance_percent": 0.038, "tests_on_radicals": {"with s-like spin": {"all_electron_a_in_HSE06_MHz": -275, "VASP's_error_percent": {"HSE06": 3, "r²SCAN": 15, "PBEsol": 6}}, "with pure p spin": {"all_electron_a_in_HSE06_MHz": -58.8, "VASP's_error_percent": {"HSE06": 5, "r²SCAN": 69, "PBEsol": 19}}, "VASP's_error_in_b_in_HSE06_percent": 2}}, "¹⁷⁷Hf": {"I": "7/2", "γ/2π_MHz/T": 1.728, "Q_barn": 3.37, "natural_abundance_percent": 18.6, "tests_on_radicals": {"with pure d spin": "none", "with s-like spin": {"all_electron_a_in_HSE06_MHz": 511, "VASP's_error_percent": {"HSE06": 10, "r²SCAN": 10, "PBEsol": 12}}, "VASP's_error_in_b_in_HSE06_percent": -7}}}, "about_the_shells": "No symmetry was imposed on the runs. The approximate point group has those of the crystal's operations that keep the nearby atoms within 0.07 Å (0.2 Å in a flexible network, if its bonds match), and the main spins and their couplings within 15%, in HSE06 or on a mesh if one was run. Spins and tensors are averaged over it, since the supercell and its k-point often have less symmetry than the defect. Where they split like nuclei by more than that, the group found is too low. A shell is the nuclei of one element that lie about as far from the defect's middle and whose principal values match within about 5% of the largest, by symmetry or by chance. Its values are their mean, and its place, neighbours and axis are those of one of them. Only the defect's own atoms, those with the most spin and the most strongly coupled are given, and none that lies nearly as close to the defect's image in the next cell. The values are for one frozen structure, whose spin can be gathered on fewer atoms than ESR finds. A real centre that hops or tunnels between like distortions shows their average, and one on another of the host's sites may differ.", "approximate_point_group": "C1", "shells": [{"nucleus": "¹⁴N", "count": 1, "role": "the defect's own and the one with the most spin in HSE06", "place_Å": "0.89 -0.52 -0.36", "neighbours": "2 Hf at 2.10 to 2.18 Å and 1 Zr at 2.19 Å", "spin_on_each_atom": {"HSE06": 0.842, "DD-PBE0": 0.835, "r²SCAN": 0.824, "PBEsol": 0.757}, "spin_in_its_sphere_in_HSE06": {"s": 0.017, "p": 0.522}, "isotropic_a_MHz": {"HSE06": 18.6, "DD-PBE0": 17.7, "r²SCAN": 42.8, "PBEsol": 15.0}, "core's_part_of_a_in_HSE06_MHz": -37.5, "axial_b_MHz": {"HSE06": 37.0, "DD-PBE0": 36.8, "r²SCAN": 37.0, "PBEsol": 33.2}, "principal_values_in_HSE06_MHz": [92.5, -18.7, -18.0], "axis_of_b_in_HSE06": "0.71 0.60 0.37", "quadrupole_coupling_eQVzz/h_MHz": {"HSE06": 6.08, "DD-PBE0": 6.06, "r²SCAN": 5.94, "PBEsol": 5.63}, "η_in_HSE06": 0.15}, {"nucleus": "⁹¹Zr", "count": 1, "role": "the defect's own", "place_Å": "-0.89 0.52 0.36", "from_the_nearest_atom_with_the_most_spin_Å": 2.19, "neighbours": "6 O at 2.04 to 2.24 Å and 1 N at 2.19 Å", "spin_on_each_atom": {"HSE06": -0.007, "DD-PBE0": -0.006, "r²SCAN": -0.008, "PBEsol": -0.005}, "spin_in_its_sphere_in_HSE06": {"s": -0.002, "d": -0.008, "f": 0.001}, "isotropic_a_MHz": {"HSE06": 9.1, "DD-PBE0": 8.52, "r²SCAN": 10.2, "PBEsol": 7.04}, "axial_b_MHz": {"HSE06": -0.77, "DD-PBE0": -0.77, "r²SCAN": -0.78, "PBEsol": -0.78}, "principal_values_in_HSE06_MHz": [10.4, 9.3, 7.57], "axis_of_b_in_HSE06": "-0.07 0.45 0.89", "quadrupole_coupling_eQVzz/h_MHz": {"HSE06": -28.5, "DD-PBE0": -28.5, "r²SCAN": -27.9, "PBEsol": -28.4}, "η_in_HSE06": 0.99}, {"nucleus": "¹⁷O", "count": 1, "place_Å": "-1.71 -1.20 -0.37", "from_the_nearest_atom_with_the_most_spin_Å": 2.68, "neighbours": "1 Zr at 2.04 Å and 2 Hf at 2.13 to 2.16 Å", "spin_on_each_atom": {"HSE06": 0.041, "DD-PBE0": 0.042, "r²SCAN": 0.046, "PBEsol": 0.057}, "spin_in_its_sphere_in_HSE06": {"s": 0.002, "p": 0.034}, "isotropic_a_MHz": {"HSE06": -13.5, "DD-PBE0": -13.1, "r²SCAN": -15.6, "PBEsol": -10.9}, "core's_part_of_a_in_HSE06_MHz": 5.67, "axial_b_MHz": {"HSE06": -7.04, "DD-PBE0": -7.25, "r²SCAN": -7.86, "PBEsol": -9.07}, "principal_values_in_HSE06_MHz": [-27.6, -6.47, -6.38], "axis_of_b_in_HSE06": "1.00 -0.03 -0.04", "quadrupole_coupling_eQVzz/h_MHz": {"HSE06": 1.74, "DD-PBE0": 1.7, "r²SCAN": 1.61, "PBEsol": 1.54}, "η_in_HSE06": 0.48}, {"nucleus": "¹⁷⁷Hf", "count": 1, "place_Å": "1.80 -2.26 0.38", "from_the_nearest_atom_with_the_most_spin_Å": 2.1, "neighbours": "1 N at 2.10 Å and 6 O at 2.11 to 2.24 Å", "spin_on_each_atom": {"HSE06": -0.002, "DD-PBE0": -0.002, "r²SCAN": -0.004, "PBEsol": -0.001}, "spin_in_its_sphere_in_HSE06": {"s": -0.001, "p": -0.001, "d": -0.005}, "isotropic_a_MHz": {"HSE06": -25.6, "DD-PBE0": -24.9, "r²SCAN": -29.1, "PBEsol": -21.3}, "axial_b_MHz": {"HSE06": 0.69, "DD-PBE0": 0.67, "r²SCAN": 0.63, "PBEsol": 0.48}, "principal_values_in_HSE06_MHz": [-26.7, -25.9, -24.2], "axis_of_b_in_HSE06": "0.68 0.36 0.63"}, {"nucleus": "¹⁷⁷Hf", "count": 1, "place_Å": "1.41 0.50 -2.21", "from_the_nearest_atom_with_the_most_spin_Å": 2.18, "neighbours": "6 O at 2.04 to 2.26 Å and 1 N at 2.18 Å", "spin_on_each_atom": {"HSE06": -0.006, "DD-PBE0": -0.006, "r²SCAN": -0.007, "PBEsol": -0.005}, "spin_in_its_sphere_in_HSE06": {"s": -0.001, "d": -0.008}, "isotropic_a_MHz": {"HSE06": -20.9, "DD-PBE0": -20.3, "r²SCAN": -23.0, "PBEsol": -17.3}, "axial_b_MHz": {"HSE06": -0.45, "DD-PBE0": -0.44, "r²SCAN": -0.48, "PBEsol": -0.31}, "principal_values_in_HSE06_MHz": [-21.8, -20.7, -20.1], "axis_of_b_in_HSE06": "0.68 0.63 -0.37"}, {"nucleus": "¹⁷O", "count": 1, "place_Å": "0.20 -3.16 -0.90", "from_the_nearest_atom_with_the_most_spin_Å": 2.78, "neighbours": "4 Hf at 2.13 to 2.24 Å", "spin_on_each_atom": {"HSE06": 0.024, "DD-PBE0": 0.025, "r²SCAN": 0.026, "PBEsol": 0.029}, "spin_in_its_sphere_in_HSE06": {"s": 0.001, "p": 0.019}, "isotropic_a_MHz": {"HSE06": -10.6, "DD-PBE0": -10.3, "r²SCAN": -11.8, "PBEsol": -8.29}, "core's_part_of_a_in_HSE06_MHz": 3.1, "axial_b_MHz": {"HSE06": -4.15, "DD-PBE0": -4.23, "r²SCAN": -4.51, "PBEsol": -4.7}, "principal_values_in_HSE06_MHz": [-18.9, -6.49, -6.42], "axis_of_b_in_HSE06": "0.20 0.98 0.08", "quadrupole_coupling_eQVzz/h_MHz": {"HSE06": -1.53, "DD-PBE0": -1.54, "r²SCAN": -1.58, "PBEsol": -1.55}, "η_in_HSE06": 0.34}, {"nucleus": "¹⁷O", "count": 1, "place_Å": "-0.32 -0.50 -2.89", "from_the_nearest_atom_with_the_most_spin_Å": 2.81, "neighbours": "3 Hf at 2.04 to 2.14 Å", "spin_on_each_atom": {"HSE06": 0.023, "DD-PBE0": 0.023, "r²SCAN": 0.025, "PBEsol": 0.029}, "spin_in_its_sphere_in_HSE06": {"s": 0.001, "p": 0.019}, "isotropic_a_MHz": {"HSE06": -9.42, "DD-PBE0": -9.22, "r²SCAN": -10.5, "PBEsol": -8.23}, "core's_part_of_a_in_HSE06_MHz": 3.15, "axial_b_MHz": {"HSE06": -4.1, "DD-PBE0": -4.18, "r²SCAN": -4.43, "PBEsol": -4.84}, "principal_values_in_HSE06_MHz": [-17.6, -5.37, -5.27], "axis_of_b_in_HSE06": "0.32 0.00 0.95", "quadrupole_coupling_eQVzz/h_MHz": {"HSE06": 1.97, "DD-PBE0": 1.93, "r²SCAN": 1.83, "PBEsol": 1.74}, "η_in_HSE06": 0.72}, {"nucleus": "¹⁷O", "count": 1, "place_Å": "2.79 1.45 -0.91", "from_the_nearest_atom_with_the_most_spin_Å": 2.8, "neighbours": "4 Hf at 2.12 to 2.26 Å", "spin_on_each_atom": {"HSE06": 0.025, "DD-PBE0": 0.025, "r²SCAN": 0.027, "PBEsol": 0.032}, "spin_in_its_sphere_in_HSE06": {"s": 0.001, "p": 0.019}, "isotropic_a_MHz": {"HSE06": -8.73, "DD-PBE0": -8.47, "r²SCAN": -9.98, "PBEsol": -6.76}, "core's_part_of_a_in_HSE06_MHz": 3.22, "axial_b_MHz": {"HSE06": -4.22, "DD-PBE0": -4.31, "r²SCAN": -4.74, "PBEsol": -5.09}, "principal_values_in_HSE06_MHz": [-17.2, -4.54, -4.49], "axis_of_b_in_HSE06": "0.64 0.68 -0.37", "quadrupole_coupling_eQVzz/h_MHz": {"HSE06": -1.13, "DD-PBE0": -1.13, "r²SCAN": -1.15, "PBEsol": -1.05}, "η_in_HSE06": 0.66}], "agreement_between_methods": {"about": "Each is against HSE06. The overlap is 1 − Σ|s − s′|/Σ(|s| + |s′|) over all atoms, and is 1 where their spins are the same. The counts and the mean are over the shells above that have a principal value of 5 MHz or more in HSE06, and the mean is of the changes' sizes, in the principal value whose axis lies nearest to that of HSE06's largest. DD-PBE0 has nearly HSE06's share of exact exchange in this host, so their agreement is little test.", "DD-PBE0": {"overlap_of_the_atoms'_spins": 0.99, "shells_with_the_same_sign_of_a": "8 of 8", "same_strongest_shell": true, "mean_change_in_the_largest_principal_value_percent": 2}, "r²SCAN": {"overlap_of_the_atoms'_spins": 0.98, "shells_with_the_same_sign_of_a": "8 of 8", "same_strongest_shell": true, "mean_change_in_the_largest_principal_value_percent": 13}, "PBEsol": {"overlap_of_the_atoms'_spins": 0.92, "shells_with_the_same_sign_of_a": "8 of 8", "same_strongest_shell": true, "mean_change_in_the_largest_principal_value_percent": 10}}, "host_crystal": {"space_group": "Pca2_1", "primitive_cell_Å": ["0.0000 5.0301 0.0000", "0.0000 0.0000 5.0588", "5.2461 0.0000 0.0000"], "supercell_matrix": [[-2, 1, -1], [1, -2, -1], [-1, -2, 1]], "nearest_image_Å": 12.4}, "run_times": ["a rough start in PBEsol or PBEsol+U, an HSE06 relaxation, and the couplings in HSE06 and then in the three other methods, in VASP (144 atoms): 7,121 s on 16 vCPUs (AMD EPYC)."]}